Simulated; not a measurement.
{"formula": "Tl3AsSe3", "space_group": "R3m", "property": "the elastic constants, and the bulk, shear and Young's moduli", "method": {"name": "small strains, starting from the crystal as relaxed in MS2", "program": "VASP 6.6.1", "run_in": "MS2", "as_run": ["VASP strained the relaxed crystal, in MS2."], "in_general": "The cell is strained slightly along each independent direction, its atoms are relaxed, and the elastic constants are read from the stresses, in the ground state's own method and magnetic order. The moduli are Hill's means for a dense polycrystal at 0 K. They say how a perfect crystal gives at first, and nothing of when it yields or breaks. Our DFT code, VASP or ABINIT gives the forces and stresses, and our own scripts fit the constants to them. Outside our DFT code they also relax the atoms, and they correct VASP's stress for its cutoff."}, "notes": ["VASP strained the relaxed crystal, in MS2."], "caution": "Some of these results are doubtful; see the notes after them.", "values": {"bulk_modulus_in_GPa": null, "shear_modulus_in_GPa": null, "Young's_modulus_in_GPa": null}, "structure": {"cell": {"a": 9.887, "c": 7.117}, "sites": [["Tl", "9b", 0.1286, 0.8714, 0], ["As", "3a", 0, 0, 0.593], ["Se", "9b", 0.1252, 0.8748, 0.4443]], "relaxed_in": "MS2", "starting_structure": "a calculated one from the Materials Project"}, "notes_on_the_results": {"notes": ["Stiffness: no reliable result. Two cells with opposite strains lie on average 0.06 meV per atom lower than they would if their stress were linear in the strain, so the stresses give no reliable elastic constants. That happens where the atoms are about to shift off their places, and any strain of that kind tips them.", "A linear fit to the stresses all the same gives, in GPa, C₁₁ = 23.0, C₁₂ = 21.7, C₁₃ = 19.6, C₃₃ = 24.8, C₄₄ = 6.2, C₁₄ = 6.2 (atoms relaxed under strains of about 1%, x along a and y in the plane of a and b). By those the crystal would be mechanically unstable. These numbers may be far off, and don't count as results."]}, "run_times": {"this_calculation": ["The learned potential PET-OMat, finite-difference Hessian to precondition DFT's relaxation, 5 runs (7 atoms): 15 to 18 s each on 4 vCPUs (AMD EPYC), summing to 82 s.", "VASP, MS2 relaxation in a fixed cell for the elastic constants, 5 runs (7 atoms, 100 k-points): from 3.5 min (2 steps) to 12 min (14 steps) on 16 vCPUs, summing to 39 min.", "Together these used 11 vCPU-hours."]}}